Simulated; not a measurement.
{"formula": "Cr2RhB2", "space_group": "Immm", "property": "magnetocrystalline anisotropy and orbital moments", "method": {"name": "r²SCAN with spin–orbit coupling, in the projected form, by second variation, summed by tetrahedra", "program": "dft", "known_error": "On 20 ferromagnetic metals in our tests, given their measured structures and orders, it had the measured easy direction for 16 and the anisotropy constant within a factor of two for 10, but another order can reverse its sign. r²SCAN has no unique form for spins that can tilt. On 60 random magnets with small cells, in the DFT code but with smearing, older PAW data and coarser k-meshes, the spin–orbit part in its multicollinear form, which we trust less, differed from the projected form's by a median of 21%, and had the other sign for 6. In the projected form, second variation came within 10% of self-consistent runs for 56 of the 58 of those that had both."}, "notes": ["These values belong to the calculated collinear order, which may well not be the real one, and another order would have others.", "The anisotropy is for 0 K, and includes the dipolar energy. We haven't tested the orbital moments against measurements.", "The remaining notes are on the crystal's structure and ground state.", "r²SCAN puts the magnetic metals Cr, Fe and Co too low in energy beside many of their compounds, so one that has been made can seem unstable, most of all where that element is among its competing phases.", "r²SCAN can give a metal moments that are too large, or that the real one lacks, and can choose the wrong order."], "structure": {"cell": {"a": 2.873, "b": 4.837, "c": 7.488}, "sites": [["Cr", "4i", 0, 0, 0.3046], ["Rh", "2b", 0, 0.5, 0.5], ["B", "4g", 0, 0.3277, 0]], "relaxed_in": "r²SCAN", "starting_structure": "a guess, made by putting other elements into a known structure and scaling its cell"}, "values": {"anisotropy_constant_MJ_per_m3": 1.54, "anisotropy_energy_meV_per_magnetic_atom": 0.25, "easy_axis": "a", "hard_axis": "b", "direction_is_clear_of_the_k_point_error": true, "orbital_moments_μB": {"spins along a": {"Cr": -0.005}, "spins along c": {"Cr": -0.005}}}, "ground_state": {"method": "r²SCAN", "program": "dft", "energy_above_hull_meV_per_atom": 111, "magnetic_order": "antiferromagnetic"}, "notes_on_the_results": {"notes": ["In the calculated order, spins are parallel out to 2.87 Å, and opposed in all of the Cr–Cr pairs at 2.93 Å and in all at 4.10 Å. The real crystal's pattern can be another.", "Spin–orbit coupling is added to the collinear state by second variation. In r²SCAN the spin moments within atomic spheres are Cr ±2.35 μB.", "The easiest direction is a. Spins along c cost 0.250 meV per magnetic atom more, and along b, the hardest, 0.353. The barrier between the first two is K = 1.54 MJ/m³, to within about 0.08 from the k-points and how they are summed.", "In meV per magnetic atom, the energy along c less that along a is made of +0.209 from spin–orbit coupling in second variation with smearing, +0.004 from removing the smearing and +0.037 from the dipolar fields between the atoms (without a sample's shape). Half the change in each element's spin–orbit energy is Cr +0.017, Rh +0.185, B +0.000. That splits what two elements cause together equally between them, and would add up to the first part if second order were exact.", "Orbital moments are means over a site's atoms, projected on orthogonalised (Löwdin) atomic orbitals, in second variation, and positive where parallel to the atom's spin.", "The dipolar part is summed over the spin density of the run without spin–orbit coupling. It leaves out each atom's field on itself, taking an atom to be all the points that lie nearest to it.", "In its projected form, r²SCAN sees the spin density only along the direction that is being tested, so a tilt of the spins away from that direction has no exchange field.", "The finest k-mesh has 29,160 points. The directions' energies are summed on it by tetrahedra, which have no smearing but converge more slowly with the k-mesh. The density, the spin and orbital moments and the elements' shares have a Gaussian smearing of 0.1 eV. The PAW data and the cutoff, of 528 eV, are the defaults of the DFT code."]}, "run_times": {"this_property": ["r²SCAN single point (5 atoms, 1,080 k-points, spin-polarised): 37 s on 4 vCPUs (Intel Xeon).", "NumPy and SciPy, dipolar sum over the spin density: 4 s on 4 vCPUs (Intel Xeon).", "r²SCAN single point with force-theorem magnetic anisotropy, continued from the converged state, 2 runs (5 atoms, 1,080 k-points, spin-polarised): 8.5 min (8,640-point k-mesh for the non-self-consistent bands) and 18 min (29,160-point k-mesh for the non-self-consistent bands) on 4 vCPUs (Intel Xeon).", "Together these used 1.8 vCPU-hours."]}}